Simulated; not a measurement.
{"formula": "CsPuVS4", "space_group": "P2_1/m", "property": "Bader charges", "method": {"name": "r²SCAN+rVV10, with Bader's analysis of the density", "program": "our DFT code", "known_error": "In our tests on over 100 crystals, our DFT code's and VASP's mean charges of an element differed by 0.01 e in the median, and by about 0.3 e at most, in perchlorates, where our DFT code's match a calculation with all the electrons."}, "notes": ["A Bader charge is not an oxidation state: in a salt it's usually smaller, and in an alloy it also counts how the atoms share the space.", "Our own script averages the atoms' charges, and gives any maximum of the density on a bond between two like atoms of a non-metal or metalloid to those atoms.", "Electrons between the atoms, as in an electride, count as an atom's unless the density has a maximum there.", "The values leave out spin–orbit coupling.", "The remaining notes are on the crystal's structure and ground state.", "A partly filled 5f shell has several states in r²SCAN, and a calculation can end in one that is up to 0.1 eV per atom above the lowest, with another gap and another ranking of the magnetic orders.", "r²SCAN puts the filled 5f levels of plutonium too high and the empty ones too low, which can close a gap, and then makes its magnetic order unreliable.", "Without a U, r²SCAN+rVV10 can turn an insulating sulfide or selenide with moments into a metal, as r²SCAN did GaV₄S₈ in our tests, though most such metals had no gap in HSE06 either.", "r²SCAN+rVV10 can give a metal moments that are too large, or that the real one lacks, and can choose the wrong order."], "caution": "The crystal's structure or ground state is in some doubt; see the notes after the results.", "structure": {"cell": {"a": 6.484, "b": 6.56, "c": 9.431, "beta": 109.2}, "sites": [["Cs", "2e", 0.2309, 0.25, 0.4396], ["Pu", "2e", 0.2674, 0.25, 0.9551], ["V", "2e", 0.7153, 0.25, 0.8332], ["S", "2e", 0.9195, 0.25, 0.689], ["S", "2e", 0.9198, 0.25, 0.0684], ["S", "4f", 0.4864, 0.5063, 0.7979]], "relaxed_in": "r²SCAN+rVV10", "starting_structure": "a calculated one from the Alexandria database"}, "values": {"mean_charges_e": {"Cs": 0.83, "Pu": 1.81, "V": 1.52, "S": -1.04}, "mean_basin_volumes_Å3": {"Cs": 37.9, "Pu": 20.3, "V": 9.9, "S": 30.3}}, "ground_state": {"method": "r²SCAN+rVV10", "program": "our DFT code", "energy_above_hull_meV_per_atom": 57, "magnetic_order": "ferromagnetic", "kind_of_order_is_decided_in_this_method": false}, "notes_on_the_results": {"notes": ["The remaining notes are on the crystal's structure and ground state.", "The ground state's moments on plutonium are the spins alone, without the orbital moments that spin–orbit coupling brings. The real moments on plutonium, and their order, may be quite different, or they may vanish.", "The magnetic order is undecided, since the lowest states are too close to rank with confidence."]}, "run_times": {"this_property": ["Our DFT code, r²SCAN+rVV10 single point with Bader charges (14 atoms, 240 k-points, spin-polarised): 2.0 min on 16 vCPUs (Intel Xeon)."]}}